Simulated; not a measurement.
{"formula": "Sc4In", "space_group": "I4/mmm", "property": "a calculation that gave no result", "of": {"calculation": "magnetocrystalline anisotropy", "settings": {"functional": "r2SCAN", "self-consistent": false}}, "method": {"name": "magnetocrystalline anisotropy, for the crystal as relaxed in r²SCAN", "program": "dft"}, "notes": ["The remaining notes are on the crystal's structure and ground state.", "r²SCAN can give a metal moments that are too large, or that the real one lacks, and can choose the wrong order."], "structure": {"cell": {"a": 3.36, "c": 21.488}, "sites": [["Sc", "4e", 0, 0, 0.1957], ["Sc", "4e", 0, 0, 0.4079], ["In", "2a", 0, 0, 0]], "relaxed_in": "r²SCAN", "starting_structure": "a calculated one from the Alexandria database"}, "ground_state": {"method": "r²SCAN", "program": "dft", "energy_above_hull_meV_per_atom": 97, "magnetic_order": "antiferromagnetic"}, "notes_on_the_results": {"notes": ["The anisotropy is not settled, since the spins' response to spin–orbit coupling could not be solved."]}, "run_times": {"this_calculation": ["r²SCAN single point with force-theorem magnetic anisotropy, stopped by an error (10 atoms, 162 k-points, spin-polarised): 49 s on 16 vCPUs (AMD EPYC)."]}}